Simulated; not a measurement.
{"formula": "B6P", "space_group": "R-3m", "property": "Seebeck coefficient against doping and temperature", "of": {"carriers": "holes"}, "method": {"name": "Boltzmann equation at a constant relaxation time, on HSE06's bands with spin–orbit coupling, as our own script fitted them to its levels and r²SCAN's", "program": "The DFT code and BoltzTraP2 26.3.1"}, "notes": ["BoltzTraP2 interpolated the bands from 374 k-points that symmetry leaves distinct, and misses further points near the edges by about 3 meV.", "Each mass is that of one parabolic band with as many holes and the same conductivity or Seebeck coefficient.", "The values without an axis are for grains of all orientations side by side.", "While one sign of carrier conducts, the coefficient depends on how the relaxation time changes with energy, and not on its length. The second set of values has scattering in proportion to the density of states, which in doped crystals missed measurements by more, nearly always falling short, and sometimes had the wrong sign.", "Doping only moves the Fermi level in the static crystal's bands, which is crude at 10²¹ per cm³. Phonon drag and polarons are left out, and whether the crystal can be so doped or so heated isn't calculated.", "The remaining notes are on the crystal's structure and ground state.", "The gap in r²SCAN is typically 20 to 30% too narrow, by our tests."], "caution": "Some of these results are doubtful; see the notes after them.", "structure": {"cell": {"a": 5.98, "c": 11.829}, "sites": [["B", "18h", 0.1046, 0.8954, 0.3826], ["B", "18h", 0.1555, 0.8445, 0.5284], ["P", "6c", 0, 0, 0.0949]], "relaxed_in": "r²SCAN", "starting_structure": "a calculated one from the Materials Project"}, "values": {"net_doping_per_cm3": [1e+18, 1e+19, 1e+20, 1e+21], "seebeck_coefficient_microvolt_per_K": {"300 K": [432, 239, 95, 79], "600 K": [574, 380, 222, 132], "900 K": [693, 497, 315, 172]}, "seebeck_coefficient_with_scattering_by_density_of_states_microvolt_per_K": {"300 K": [383, 194, 47, 1], "600 K": [474, 278, 100, 1], "900 K": [547, 350, 162, 32]}, "seebeck_coefficient_by_axis_microvolt_per_K": {"a": {"300 K": [436, 243, 96, 78], "600 K": [577, 383, 222, 131], "900 K": [695, 499, 316, 174]}, "c": {"300 K": [429, 236, 93, 81], "600 K": [572, 378, 221, 132], "900 K": [692, 495, 314, 171]}}, "conductivity_over_relaxation_time_1e18_per_ohm_m_s": {"300 K": [0.051, 0.51, 4.8, 38], "600 K": [0.047, 0.46, 4.4, 36], "900 K": [0.04, 0.4, 3.8, 33]}, "conductivity_over_relaxation_time_by_axis_1e18_per_ohm_m_s": {"a": {"300 K": [0.033, 0.33, 3.3, 26], "600 K": [0.031, 0.31, 3.0, 24], "900 K": [0.027, 0.27, 2.6, 22]}, "c": {"300 K": [0.087, 0.86, 8.0, 63], "600 K": [0.078, 0.77, 7.3, 59], "900 K": [0.066, 0.65, 6.3, 54]}}, "fermi_level_below_the_valence_band_top_eV": {"300 K": [-0.07, 0.0, 0.12, 0.29], "600 K": [-0.19, -0.07, 0.07, 0.26], "900 K": [-0.37, -0.19, 0.0, 0.22]}, "conductivity_mass_in_electron_masses": {"300 K": [0.56, 0.56, 0.58, 0.74], "600 K": [0.6, 0.61, 0.64, 0.79], "900 K": [0.71, 0.71, 0.74, 0.86]}, "seebeck_mass_in_electron_masses": {"300 K": [0.62, 0.62, 0.73, 2.8], "600 K": [0.93, 0.96, 1.2, 2.5], "900 K": [1.6, 1.6, 1.8, 2.5]}, "highest_power_factor_over_relaxation_time_1e10_W_per_m_K2_s": {"300 K": 25, "600 K": 62, "900 K": 97}, "doping_at_that_power_factor_per_cm3": {"300 K": 8e+20, "600 K": 1e+21, "900 K": 1e+21}, "seebeck_coefficient_at_that_power_factor_microvolt_per_K": {"300 K": 87, "600 K": 132, "900 K": 172}, "with_a_coefficient_of_at_least_100_microvolt_per_K": {"highest_power_factor_over_relaxation_time_1e10_W_per_m_K2_s": {"300 K": 22}, "doping_at_that_power_factor_per_cm3": {"300 K": 5e+20}, "seebeck_coefficient_at_that_power_factor_microvolt_per_K": {"300 K": 100}}, "gap_of_these_bands_eV": 3.22}, "ground_state": {"method": "r²SCAN", "program": "dft", "energy_above_hull_meV_per_atom": 0, "magnetic_order": "none"}, "notes_on_the_results": {"notes": ["The bands are r²SCAN's, corrected by a fit to HSE06's own levels at 58 k-points. Near the edges the fit misses a point that is left out of it by about 2 meV, on average.", "The bands have a gap of 3.22 eV, against a gap of 2.67 eV in r²SCAN with spin–orbit coupling.", "Within 0.3 eV of their top, the valence bands have maxima at the zone-boundary point k = (0, 0, 1.5) (one valley), at a point near k = (0.25, 0, 0.21) (6 valleys, 0.23 eV lower) and at Γ (one valley, 0.26 eV lower). Here k is in the reciprocal axes of the conventional cell. Valleys with a barrier of under 15 meV between them count as one.", "The highest power factor is sought among the dopings of 10¹⁷ to 10²¹ per cm³ that give the coefficient the carriers' own sign, and leave the Fermi level within 0.5 eV of the gap. At 600 and 900 K it is still rising at one of those limits. At 300 K its coefficient is under 100 μV/K in size, so the carriers' own conduction of heat would leave a poor thermoelectric."], "on_the_method": {"known_error": "In our only tests with gaps over 1 eV in r²SCAN, on three oxides and TiCoSb, whose gaps reach 2.2 eV, it fell short of all 14 measured coefficients, typically by a third."}}, "run_times": {"this_property": ["r²SCAN+SOC single point with band energies, 6 runs (14 atoms, 80 k-points): from 5 s (bands at 10 k-points) to 20 s (bands at 213 k-points) on 16 vCPUs (AMD EPYC), summing to 66 s.", "Gaussian-process model of a hybrid's correction to the bands, 3 runs: 1 to 2 s each on 4 vCPUs (AMD EPYC), summing to 5 s.", "HSE06+SOC single point with band energies, 2 runs (14 atoms, 50 k-points, light settings): 41 s (bands at 20 k-points) and 53 s (bands at 28 k-points) on 16 vCPUs (AMD EPYC).", "BoltzTraP2, band interpolation and Boltzmann transport (14 atoms, 6 bands, 374 irreducible k-points): 8 s on 4 vCPUs (AMD EPYC).", "BoltzTraP2, band interpolation and search for valleys (14 atoms, 6 bands, 374 irreducible k-points): 5 s on 4 vCPUs (AMD EPYC).", "Together these used 44 vCPU-minutes."]}}